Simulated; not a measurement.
{"series": "O on Sb's site in different crystals", "what_changes": "the host, in order of its band gap", "about": "These values are gathered from the members' own records, and the series may have further members that aren't given here. A pair of members is compared in the methods that have both. The methods disagree on it if two put it in opposite orders, each by more than any stated margin, and it's otherwise too close to tell if one is within that margin. Signs are counted likewise. A percentage is null where the mean size is within the margin. Agreement between methods doesn't show that they're right.", "quantities": [{"quantity": "the acceptor level, at which it turns negative, in eV above the valence-band top", "methods_and_checks": ["Each member is one guest atom in a supercell at one k-point, corrected for the cell's size, and usually by a larger cell in r²SCAN, which in narrow gaps has four. With VASP its structures were searched for in PBEsol and relaxed in r²SCAN, with rVV10 where that is named. The hybrids HSE06 and DD-RSH-CAM, in our DFT code, start mainly from those and from each other's, and r²SCAN's levels are set against HSE06's band edges, so the three aren't independent. Spin–orbit coupling is left out. Where an element has several sites, members may be on different ones. A value that isn't settled is left out, and the members' own records have further doubts. On 104 measured levels r²SCAN was 14% of the gap off on average, which passed our mark. It missed on 3d metals on a site and in Ge. On 105 measured levels HSE06 was 13% of the gap off on average, which passed our mark. It missed on 3d metals on a site, on interstitials and in Ge. On 98 measured levels DD-RSH-CAM was 16% of the gap off on average, which passed our mark. It missed on 3d metals on a site, on interstitials, in Ge, on single acceptors, on interstitial hydrogen and on 3d metals. The tests of the method as it's run here weren't blind: the calculation, and our rules for which values count, were refined after results on those cases had been seen, though nothing was fitted to them. In earlier blind tests against measurement, all three passed our mark on hydrogen and missed it on single donors, and r²SCAN passed it on 3d metals and missed it on single acceptors. A level in the gap is never negative, so the tally of signs says nothing here."], "members": [{"member": "InSb (F-43m)", "note": "None is counted, though there may be one, in HSE06 and DD-RSH-CAM. It isn't settled in r²SCAN+rVV10."}, {"member": "GaSb (F-43m)", "note": "It is (+1/−1) in HSE06 and DD-RSH-CAM. It isn't settled in r²SCAN+rVV10.", "HSE06": 0.33, "DD-RSH-CAM": 0.26}, {"member": "GaAlSb2 (P-4m2)", "note": "It is (+1/−1) in each method.", "r²SCAN+rVV10": 0.56, "HSE06": 0.63, "DD-RSH-CAM": 0.54}, {"member": "Al2SbAs (P-4m2)", "note": "It is (+1/−1) in each method.", "r²SCAN+rVV10": 0.52, "HSE06": 0.54, "DD-RSH-CAM": 0.55}, {"member": "Al4Sb3As (P-43m)", "note": "It is (+1/−1) in each method.", "r²SCAN+rVV10": 0.62, "HSE06": 0.6, "DD-RSH-CAM": 0.6}, {"member": "Al8SbAs7 (F-43m)", "note": "It isn't settled in r²SCAN.", "HSE06": 1.26, "DD-RSH-CAM": 1.3}, {"member": "AlSb (F-43m)", "note": "It is (+1/−1) in HSE06 and DD-RSH-CAM.", "r²SCAN+rVV10": 0.69, "HSE06": 0.72, "DD-RSH-CAM": 0.7}], "agreement": {"margin": 0.05, "all methods": {"on_each_member's_sign": {"agree": 6, "disagree": 0}, "on_each_pair's_order": {"agree": 12, "disagree": 0, "too_close_to_tell": 3}}, "DD-RSH-CAM against HSE06": {"on_each_member's_sign": {"agree": 6, "disagree": 0}, "on_each_pair's_order": {"agree": 12, "disagree": 0, "too_close_to_tell": 3}, "mean_difference": -0.0217, "mean_absolute_difference_as_percent_of_the_mean_size": 5.6, "mean_absolute_difference_in_changes_between_members_as_percent_of_their_mean_size": 17.4}, "r²SCAN+rVV10 against HSE06": {"on_each_member's_sign": {"agree": 4, "disagree": 0}, "on_each_pair's_order": {"agree": 4, "disagree": 0, "too_close_to_tell": 2}, "mean_difference": -0.025, "mean_absolute_difference_as_percent_of_the_mean_size": 5.6, "mean_absolute_difference_in_changes_between_members_as_percent_of_their_mean_size": 49.1}}}, {"quantity": "the donor level, at which it stops being positive, in eV below the conduction-band bottom", "methods_and_checks": ["Each member is one guest atom in a supercell at one k-point, corrected for the cell's size, and usually by a larger cell in r²SCAN, which in narrow gaps has four. With VASP its structures were searched for in PBEsol and relaxed in r²SCAN, with rVV10 where that is named. The hybrids HSE06 and DD-RSH-CAM, in our DFT code, start mainly from those and from each other's, and r²SCAN's levels are set against HSE06's band edges, so the three aren't independent. Spin–orbit coupling is left out. Where an element has several sites, members may be on different ones. A value that isn't settled is left out, and the members' own records have further doubts. On 104 measured levels r²SCAN was 14% of the gap off on average, which passed our mark. It missed on 3d metals on a site and in Ge. On 105 measured levels HSE06 was 13% of the gap off on average, which passed our mark. It missed on 3d metals on a site, on interstitials and in Ge. On 98 measured levels DD-RSH-CAM was 16% of the gap off on average, which passed our mark. It missed on 3d metals on a site, on interstitials, in Ge, on single acceptors, on interstitial hydrogen and on 3d metals. The tests of the method as it's run here weren't blind: the calculation, and our rules for which values count, were refined after results on those cases had been seen, though nothing was fitted to them. In earlier blind tests against measurement, all three passed our mark on hydrogen and missed it on single donors, and r²SCAN passed it on 3d metals and missed it on single acceptors. A level in the gap is never negative, so the tally of signs says nothing here."], "members": [{"member": "GaSb (F-43m)", "note": "It is (+1/−1) in HSE06 and DD-RSH-CAM. It isn't settled in r²SCAN+rVV10.", "HSE06": 0.55, "DD-RSH-CAM": 0.75}, {"member": "GaAlSb2 (P-4m2)", "note": "It is (+1/−1) in each method.", "r²SCAN+rVV10": 0.53, "HSE06": 0.47, "DD-RSH-CAM": 0.62}, {"member": "Al2SbAs (P-4m2)", "note": "It is (+1/−1) in each method.", "r²SCAN+rVV10": 0.82, "HSE06": 0.8, "DD-RSH-CAM": 0.87}, {"member": "Al4Sb3As (P-43m)", "note": "It is (+1/−1) in each method.", "r²SCAN+rVV10": 0.8, "HSE06": 0.83, "DD-RSH-CAM": 0.87}, {"member": "Al8SbAs7 (F-43m)", "note": "It isn't settled in r²SCAN.", "HSE06": 0.53, "DD-RSH-CAM": 0.63}, {"member": "AlSb (F-43m)", "note": "It is (+1/−1) in HSE06 and DD-RSH-CAM.", "r²SCAN+rVV10": 1.12, "HSE06": 1.03, "DD-RSH-CAM": 1.09}], "agreement": {"margin": 0.05, "all methods": {"on_each_member's_sign": {"agree": 6, "disagree": 0}, "on_each_pair's_order": {"agree": 12, "disagree": 0, "too_close_to_tell": 3}}, "DD-RSH-CAM against HSE06": {"on_each_member's_sign": {"agree": 6, "disagree": 0}, "on_each_pair's_order": {"agree": 12, "disagree": 0, "too_close_to_tell": 3}, "mean_difference": 0.103, "mean_absolute_difference_as_percent_of_the_mean_size": 14.7, "mean_absolute_difference_in_changes_between_members_as_percent_of_their_mean_size": 27.8}, "r²SCAN+rVV10 against HSE06": {"on_each_member's_sign": {"agree": 4, "disagree": 0}, "on_each_pair's_order": {"agree": 5, "disagree": 0, "too_close_to_tell": 1}, "mean_difference": 0.035, "mean_absolute_difference_as_percent_of_the_mean_size": 6.4, "mean_absolute_difference_in_changes_between_members_as_percent_of_their_mean_size": 23.4}}}, {"quantity": "formation energy from the elements at 0 K, with the Fermi level in mid-gap, in eV", "methods_and_checks": ["The guest comes from its element at 0 K, and any atom that it replaces returns to its own, so no compound limits their chemical potentials. The Fermi level is in the middle of HSE06's gap, and each method has its own lowest charge there. The elements have r²SCAN's structures and magnetic orders in each method, but for weak moments and moves worth under 0.05 eV, and any change that r²SCAN found in a larger supercell is added in each. Unless it's noted otherwise, the r²SCAN and rev-vdW-DF2 values are VASP's, shifted by our DFT code's difference from it on single points in r²SCAN. The HSE06 value comes from the same code and supercells as its levels, with no dispersion forces. The rev-vdW-DF2 value comes from single points in VASP on r²SCAN's structures and spins, at each charge within 0.5 eV of the lowest in r²SCAN. HSE06's and rev-vdW-DF2's formation energies haven't been checked against measurements."], "members": [{"member": "GaSb (F-43m)", "HSE06": -0.09}, {"member": "GaAlSb2 (P-4m2)", "note": "The charge in mid-gap is +1 in r²SCAN+rVV10, +1 in HSE06, −1 in rev-vdW-DF2.", "r²SCAN+rVV10": -1.77, "HSE06": -1.54, "rev-vdW-DF2": -2.3}, {"member": "Al2SbAs (P-4m2)", "r²SCAN+rVV10": -2.39, "HSE06": -2.12, "rev-vdW-DF2": -2.82}, {"member": "Al4Sb3As (P-43m)", "r²SCAN+rVV10": -1.87, "HSE06": -1.59, "rev-vdW-DF2": -2.38}, {"member": "Al8SbAs7 (F-43m)", "HSE06": -2.38}, {"member": "AlSb (F-43m)", "note": "The shift of VASP's values is 0.20 eV upwards.", "r²SCAN+rVV10": -1.54, "HSE06": -1.21, "rev-vdW-DF2": -2.19}], "agreement": {"margin": 0.1, "all methods": {"on_each_member's_sign": {"agree": 4, "disagree": 0}, "on_each_pair's_order": {"agree": 5, "disagree": 0, "too_close_to_tell": 1}}, "r²SCAN+rVV10 against HSE06": {"on_each_member's_sign": {"agree": 4, "disagree": 0}, "on_each_pair's_order": {"agree": 5, "disagree": 0, "too_close_to_tell": 1}, "mean_difference": -0.278, "mean_absolute_difference_as_percent_of_the_mean_size": 17.2, "mean_absolute_difference_in_changes_between_members_as_percent_of_their_mean_size": 11.2}, "rev-vdW-DF2 against HSE06": {"on_each_member's_sign": {"agree": 4, "disagree": 0}, "on_each_pair's_order": {"agree": 5, "disagree": 0, "too_close_to_tell": 1}, "mean_difference": -0.807, "mean_absolute_difference_as_percent_of_the_mean_size": 50.0, "mean_absolute_difference_in_changes_between_members_as_percent_of_their_mean_size": 31.3}}}]}